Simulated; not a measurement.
{"formula": "ZnS", "space_group": "P6_3mc", "property": "point defect", "of": {"defect": "O on S's site"}, "method": {"name": "r²SCAN supercell at one k-point, searched from several starting structures in PBEsol, corrected for its size, and set against HSE06's band edges, with the energies of the states that are stable or nearly so from a larger supercell of 96 atoms", "program": "VASP 6.6.1, with our DFT code for the band edges and the permittivity, and pydefect 0.10.1 for the correction", "known_error": "This sort of defect wasn't checked systematically, but donors' levels deeper than 0.1 eV were 0.4 eV from measured ones on average, and anion vacancies' 0.6 eV; formation energies were 0.5 eV off for Schottky and Frenkel pairs, nearly all in halides, and a like calculation of neutral oxygen vacancies was 0.8 eV off; those tests had no larger supercell."}, "notes": ["Charges from +2 to −2 were calculated, in a supercell of 48 atoms whose images lie 9.8 Å apart. There, at one mean-value k-point, away from Γ, VASP relaxed 23 defect structures with PBEsol, and then, with r²SCAN, the best at each charge that the defect held. A relaxation stops, often at its first step in the second functional, once it is predicted to gain under 4 meV more in the first or 8 meV in the second, and that gain is counted. One that runs out of steps may have up to 50 meV left. The size correction (after Kumagai and Oba) uses a static permittivity of 8.2 to 8.8 by axis.", "O₂ is taken as no richer than at 1000 K and 1 bar, and all else is at 0 K.", "An electron that might trap itself beside it wasn't sought. Only the nearest neighbours are listed, so longer bonds may be left out. HSE06 often makes so wide a gap too narrow, by a few tenths of an eV or, in the widest, by over 2 eV, so levels may lie further from one edge or both than is given, and one just inside the true gap may be missed. The edges' error also passes into the formation energies of charged states, and of those with a shallow or localised carrier.", "The remaining notes are on the crystal's structure and ground state.", "The gap in r²SCAN is typically 20 to 30% too narrow, by our tests."], "caution": "Some of these results are doubtful; see the notes after them.", "structure": {"cell": {"a": 3.806, "c": 6.245}, "sites": [["Zn", "2b", "1/3", "2/3", 0], ["S", "2b", "1/3", "2/3", 0.3743]], "relaxed_in": "r²SCAN", "starting_structure": "a measured one from the Crystallography Open Database"}, "values": {"host_band_gap_eV": 3.44, "stable_charges": [0], "transition_levels": [], "formation_energy_with_fermi_level_at_valence_band_top_eV": {"0": 0.63, "-1": 4.18, "-2": 7.81}, "formation_energy_with_fermi_level_in_mid_gap_eV": 0.63, "growth_for_these_energies": {"favours_the_defect": "most", "chemical_potentials_from_elements_at_0_K_eV": {"O": -3.27, "S": -1.96}, "in_equilibrium_with": ["solid ZnO from the Materials Project"]}}, "ground_state": {"method": "r²SCAN", "program": "our DFT code", "energy_above_hull_meV_per_atom": 0, "magnetic_order": "none"}, "notes_on_the_results": {"notes": ["Aligned by the mean electrostatic potential, HSE06's valence-band top lies 0.46 eV below r²SCAN's, and its conduction-band bottom 0.19 eV above r²SCAN's, whose gap is 2.79 eV with the supercell's settings. Unless it is said below, a deep level stays put while those edges move, so its depth changes by that edge's shift.", "With r²SCAN, VASP also relaxed the states that are stable or nearly so in a larger supercell, of 96 atoms whose images lie 12.5 Å apart, and corrected them likewise. That changed their energies by −0.02 eV at 0, −0.08 eV at −1 and +0.09 eV at −2. The results include those changes, while the structures and any other state's energy are the first cell's. Counting from the valence-band top, the first cell alone gave no level in the gap.", "The defect is neutral at every Fermi level, with no level in the gap. No negative state was found to be stable in the gap (though the crossing (0/−1) lies only 0.11 eV inside the conduction band).", "At a charge of 0, it has 4 Zn at 2.07 Å, where S had 4 Zn at 2.33 Å.", "At a charge of −2 it or the atoms near it can rearrange, but the best such structure that was found misses being stable by 0.30 eV where it comes nearest: it has 4 Zn at 1.96 to 2.15 Å, where S had 4 Zn at 2.33 Å (of which 1 Zn is now 3.34 Å away), and lies 1.2 Å off the site, and one Zn atom has moved 1.1 Å towards the defect's site.", "With the Fermi level at the valence-band top, the formation energy is 1.79 eV at a charge of +2. By these runs that charge is never stable, and in a larger cell the defect may not keep it.", "Another form of this crystal is 3 meV per atom lower, so this one may be unstable to a distortion that this supercell can't hold."]}, "run_times": {"this_property": ["Our DFT code, r²SCAN single point (4 atoms, 144 k-points): 4 s on 4 vCPUs (Intel Xeon 6975P-C).", "Our DFT code, HSE06 single point (4 atoms, 144 k-points): 5 s on 16 vCPUs (AMD EPYC).", "Our DFT code, r²SCAN single point with band energies (4 atoms, 320 k-points, bands at 4 k-points): 2 s on 4 vCPUs (AMD EPYC 9R45).", "Our DFT code, r²SCAN DFPT Γ-point phonons, permittivity and Born charges with their ground state (4 atoms, 245 k-points, further k-points of its own for the field's response): 39 s on 4 vCPUs (Intel Xeon Platinum 8488C).", "pydefect, finite-size charge corrections, 23 runs: 2 to 3 s each on 4 vCPUs (AMD EPYC), summing to 65 s.", "Its runs, timed or not, include those on the perfect crystal, and any on an element, but not those behind its hull of competing phases."]}}